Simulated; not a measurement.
{"formula": "CmH2I", "space_group": "R-3m", "property": "electric field gradients and quadrupole couplings", "method": {"name": "r²SCAN+rVV10", "program": "dft", "known_error": "In our tests on 74 crystals, none a known magnet or with a U, 83 quadrupole couplings lay typically 10% from the measured ones, but small ones can be far off, and in four salts with nearly degenerate d orbitals Fe's Mössbauer splittings were mostly 1.6 to 3 times too large."}, "notes": ["The gradients are for atoms at rest. Vzz is the tensor's principal value of largest size. A coupling is the size of eQVzz/h, for the isotope's tabulated quadrupole moment Q (Stone, IAEA, INDC(NDS)-0833, 2021). A site's number counts its element's sites in the structure's order.", "Spin–orbit coupling is left out, which can move the gradients at and beside Cm and I. In our tests it moved some heavy elements' by next to nothing, and Bi's in Bi₂Se₃ by over half.", "The gradients are those of the magnetic state, whose order, uneven filling of the orbitals or slight distortion can give a site a gradient or an asymmetry that the structure's symmetry forbids. Where it makes a site's atoms differ, the largest is given. An NQR line leaves out the hyperfine field of that order, which would split it.", "Our tests had no ²H.", "The remaining notes are on the crystal's structure and ground state.", "Nearly all the compounds of Cm from which the hull is built are copies of like elements' compounds, so a missing competing phase is likelier than usual.", "The gap in r²SCAN+rVV10 is typically 20 to 30% too narrow, by our tests.", "r²SCAN+rVV10 can choose the wrong magnetic order, or give one to a crystal that really has none."], "values": {"sites": {"Cm": {"Vzz_1e21_V_per_m2": null}, "H1": {"Vzz_1e21_V_per_m2": 0.185, "asymmetry": 0.01, "isotope": "2H", "quadrupole_coupling_size_MHz": 0.013, "highest_NQR_line_MHz": 0.01}, "H2": {"Vzz_1e21_V_per_m2": -0.45, "asymmetry": 0.02, "isotope": "2H", "quadrupole_coupling_size_MHz": 0.031, "highest_NQR_line_MHz": 0.024}, "I": {"Vzz_1e21_V_per_m2": 9.39, "asymmetry": 0.01, "Vzz_axis": "along c (towards a neighbouring H)", "isotope": "127I", "quadrupole_coupling_size_MHz": 156, "highest_NQR_line_MHz": 46.9}}}, "structure": {"cell": {"a": 3.925, "c": 33.4}, "sites": [["Cm", "6c", 0, 0, 0.1183], ["H", "6c", 0, 0, 0.1864], ["H", "6c", 0, 0, 0.4567], ["I", "6c", 0, 0, 0.2808]], "relaxed_in": "r²SCAN+rVV10", "starting_structure": "a guess, made by putting other elements into another crystal's structure, with its cell estimated from like compounds, by learned potentials and a fit to DFT's volumes"}, "ground_state": {"method": "r²SCAN+rVV10", "program": "dft", "energy_above_hull_meV_per_atom": 0, "magnetic_order": "antiferromagnetic"}, "notes_on_the_results": {"notes": ["In 10²¹ V/m², Vzz comes out as +9.02 (asymmetry 0.05) at Cm. That isn't given as a value, since the f shell may be partly filled, and this calculation can't be relied on for which of its orbitals are filled.", "By Löwdin's projections, I's p orbital along the axis of Vzz holds 1.69 electrons, and the two across it 1.73 each on average. These counts move charge from anions to cations, so they compare only between sites with like neighbours, and to about 0.03 electron. In our tests an imbalance of under 0.2 electron followed the gradient poorly."]}, "run_times": {"this_property": ["r²SCAN+rVV10 single point with electric field gradients (16 atoms, 196 k-points, spin-polarised): 38 s on 16 vCPUs (Intel Xeon).", "r²SCAN+rVV10 single point (16 atoms, 196 k-points, spin-polarised): 46 s on 16 vCPUs (Intel Xeon).", "Together these used 22 vCPU-minutes."]}}